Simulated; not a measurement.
{"formula": "Cs4KLiGa2F12", "space_group": "R-3m", "property": "lattice thermal conductivity", "of": {"temperature_K": 600}, "method": {"name": "the phonons' Boltzmann equation with three-phonon, four-phonon and isotope scattering, and wave-like tunnelling between branches, on forces from r²SCAN", "program": "The DFT code, phono3py 4.13 and FourPhonon 1.3, with our own scripts for the force constants", "known_error": "In our tests near 300 K, some in PBEsol, crystals that were too anharmonic for this method or had imaginary modes came out at 0.3 to 4 times the measured value."}, "notes": ["The crystal is taken as perfectly ordered, and any mixing of its elements on one kind of site, as in a solid solution, would usually lower the conductivity, and greatly if their masses differ widely.", "An element's sites are numbered in the order in which the structure lists them.", "Wavevectors q are in the reciprocal axes of the conventional cell.", "The remaining notes are on the crystal's structure and ground state.", "The gap of a halide in r²SCAN is typically 25 to 35% too narrow, by our tests."], "caution": "Some of these results are doubtful; see the notes after them.", "structure": {"cell": {"a": 6.311, "c": 30.552}, "sites": [["Cs", "6c", 0, 0, 0.1331], ["Cs", "6c", 0, 0, 0.2862], ["K", "3a", 0, 0, 0], ["Li", "3b", 0, 0, 0.5], ["Ga", "6c", 0, 0, 0.416], ["F", "18h", 0.1369, 0.8631, 0.4556], ["F", "18h", 0.143, 0.857, 0.6181]], "relaxed_in": "r²SCAN", "starting_structure": "a calculated one from the Materials Project"}, "values": {"conductivity_W_per_m_K": null}, "ground_state": {"method": "r²SCAN", "program": "dft", "energy_above_hull_meV_per_atom": 0, "magnetic_order": "none"}, "notes_on_the_results": {"notes": ["The conductivity isn't settled, since in displacements as large as thermal motion's at 600 K the cubic forces are 35.5% of the harmonic ones, and we trust force constants of the lattice at rest only up to 30%. The fitted force constants give no imaginary phonon.", "Its phonons' widths are on average 18.1% of their frequencies, counting none as over 100%, where we trust this perturbation theory only up to 8%. Without four-phonon scattering, whose calculated rates are unsure once they are so high, the mean width would be 7.3%. The solution itself came to 0.57 W/(m K), as a mean over directions. That and the figures below may be far off, and count as no values. In our tests, crystals that were too anharmonic mostly came out at 0.4 to 0.9 times their measured conductivities, but CuI at 4 times. The force constants were fitted to the forces in 70 randomly displaced supercells, with Born charges found by perturbation theory with r²SCAN.", "By direction, the solution came to 0.56 W/(m K) in the plane of a and b, and 0.59 along c.", "The heat capacity is 2.28 MJ/(m³ K). In displacements as large as classical thermal motion's, the cubic forces are 35% of the harmonic ones. The strongest bonds set that figure, which says little of a loosely held atom. Over all the modes, most of which carry little heat, the phonons' widths are on average 18.1% of their frequencies, and would be 7.3% without four-phonon scattering. Four-phonon collisions make 28% of the scattering of those that carry the heat.", "Half of the heat is carried by phonons below 33 cm⁻¹, and nine tenths below 99, in a spectrum that reaches 567 and whose widest gap runs from 415 to 463. Half is carried by free paths of over 5.0 nm, in modes that hold 0.59% of the heat capacity. Half is carried by phonons that are faster than 1.8 km/s, and half by those that live longer than 2.7 ps. These medians follow whichever modes still carry the heat, so more scattering can raise them.", "By frequency, in steps of 50 cm⁻¹ from zero, the shares of the heat are 77, 13, 2, 1, 0 and 2%, with 4% above 300. By branch, counted from the lowest at each wavevector, the first 6 carry 19, 26, 28, 2, 2 and 1%, and the other 54 together 21%.", "These are the 8 modes with the largest shares of the heat on this mesh of 441 wavevectors, each with its number of equivalent wavevectors, its frequency, speed and lifetime, and their joint share: branch 3 at q = (1/7, 0, 0), ×6, 31 cm⁻¹, 3.4 km/s, 4.8 ps, 7.9%; branch 3 at q = (0, 1/7, 1/3), ×6, 33 cm⁻¹, 3.2 km/s, 3.9 ps, 5.0%; branch 3 at q = (1/7, 0, 1/3), ×6, 32 cm⁻¹, 3.3 km/s, 3.4 ps, 4.5%; branch 3 at q = (0, 0, 1/3), ×2, 14 cm⁻¹, 3.7 km/s, 14 ps, 3.1%; branch 2 at q = (1/7, 0, 0), ×6, 17 cm⁻¹, 1.9 km/s, 5.4 ps, 2.8%; branch 1 at q = (0, 1/7, 1/3), ×6, 17 cm⁻¹, 1.8 km/s, 5.2 ps, 2.2%; branch 3 at q = (0, 1/7, 2/3), ×6, 38 cm⁻¹, 2.8 km/s, 2.6 ps, 2.0%; branch 2 at q = (1/7, 0, 1/3), ×6, 18 cm⁻¹, 1.9 km/s, 4.3 ps, 2.0%. The modes nearest Γ also stand for the longer waves that the mesh misses, so their shares, and those of the lowest frequencies, depend on the mesh. The four-phonon rates are sampled at random, so the lifetime and share of a mode that is scattered mostly that way can be far off.", "It would be 22% higher without four-phonon scattering, the same with one isotope of each element, and the same by relaxation times, which treat every collision as resisting the flow. Tunnelling between modes gives 58% of it, or 0.33 W/(m K), which is left out of the shares of the heat above. Our own correction for the longest sound waves, which phono3py's mesh samples poorly, gives 6% of the conductivity. In grains of 100 nm, whose walls scatter every phonon, it is 0.55 W/(m K), or 96% as much. That includes 0.33 W/(m K) of tunnelling, which was calculated again with the walls' scattering added to the modes' widths. Of the heat in those grains, tunnelling aside, half is carried below 33 cm⁻¹ and nine tenths below 106, and the lowest three branches carry 71%. With tunnelling, the conductivity within such a grain is 0.54 W/(m K) along a, 0.54 along b and 0.58 along c. Tunnelling isn't calculated again for the mean values without four-phonon scattering and with one isotope of each element, but is held at 0.33 W/(m K).", "By the fitted force constants, the lowest optical mode at Γ is 49 cm⁻¹, moving the atoms mostly perpendicular to c, with 64% of its kinetic energy on Cs (45% on Cs2 and 19% on Cs1), 24% on F (19% on F2) and 12% on Ga; and the lowest mode of the waves that double the cell, at q = (0, 0, 3/2), is 26 cm⁻¹, moving the atoms mostly perpendicular to c, with 51% of its kinetic energy on Cs (44% on Cs2), 28% on F (21% on F2) and 16% on Ga. Under 40 cm⁻¹ the fit can be off by tens of cm⁻¹, and can hide a weak instability. A mode can be low because its atoms are heavy, so these shares needn't show which atom is held most loosely.", "At 600 K its phonons are strongly damped. Heat then also shifts their frequencies, which is left out, and can change the value by a third or more.", "A separate calculation of its harmonic spectrum, by frozen waves, found no imaginary mode at its own wavevectors."]}, "run_times": {"this_property": ["Drawing of randomly displaced supercells: 2 s on 4 vCPUs (Intel Xeon).", "r²SCAN single point, 56 runs: from 10 s (100 atoms, 2 k-points) to 38 s (100 atoms, 6 k-points) on 16 vCPUs (AMD EPYC), summing to 14 min.", "r²SCAN single point, 18 runs: from 18 s to 26 s (both of those: 80 atoms, 2 k-points) on 4 vCPUs (AMD EPYC), summing to 6.9 min.", "r²SCAN DFPT permittivity and Born charges with their ground state (20 atoms, 32 k-points, further k-points of its own for the field's response): 11 s on 16 vCPUs (AMD EPYC).", "phono3py and FourPhonon, phonon Boltzmann transport with three-phonon scattering and randomly sampled four-phonon processes, after a fit of force constants to given forces (20 atoms, 441 three-phonon q-points): 6.3 min on 16 vCPUs (AMD EPYC).", "Together these used 6.0 vCPU-hours."]}}